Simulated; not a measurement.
{"formula": "Zn2PtO4", "space_group": "P4_322", "property": "piezoelectric response", "method": {"name": "r²SCAN, from the Berry phases and stresses of strained cells, the Born charges and the vibrations at Γ, at 0 K", "program": "dft", "known_error": "In our tests of r²SCAN on three crystals like wurtzite, d₃₃ was 2 to 20% from the measured one, and a soft crystal's coefficients, or those whose electrons' and atoms' parts largely cancel, can be much further off."}, "notes": ["The coefficients are the independent ones of one domain, in Voigt's notation, with x along a and y in the plane of a and b. e is for a held strain, and d for a free crystal. Both change sign in the inverted crystal.", "The values leave out spin–orbit coupling.", "The remaining notes are on the crystal's structure and ground state.", "The gap of an oxide of Zn, Cd, In or tetravalent Sn in r²SCAN is often half the real one."], "caution": "Some of these results are doubtful; see the notes after them.", "structure": {"cell": {"a": 6.051, "c": 8.512}, "sites": [["Zn", "4a", 0, 0.2298, 0], ["Zn", "4c", 0.2529, 0.2529, 0.625], ["Pt", "4b", 0.5, 0.2449, 0], ["O", "8d", 0.0148, 0.2609, 0.2442], ["O", "8d", 0.2554, 0.4775, 0.013]], "relaxed_in": "r²SCAN", "starting_structure": "a guess, made by putting other elements into another crystal's structure, and relaxing or resizing it with learned potentials"}, "values": {"largest_longitudinal_e_C_per_m2": 0.0, "largest_longitudinal_d_pC_per_N": 0.0, "largest_shear_d_pC_per_N": 0.3, "size_of_hydrostatic_d_pC_per_N": 0.0, "largest_longitudinal_g_mV_m_per_N": 0.0, "largest_thickness_coupling_k2_percent": 0.0, "largest_shear_thickness_coupling_k2_percent": 0.0, "largest_clamped_film_e31f_C_per_m2": 0.02, "largest_harvesting_figure_GPa": 0.0, "e_C_per_m2": {"e14": 0.02}, "d_pC_per_N": {"d14": 0.3}, "elastic_constants_GPa": {"C11": 259, "C12": 131, "C13": 148, "C33": 243, "C44": 68.6, "C66": 50.5}}, "ground_state": {"method": "r²SCAN", "program": "dft", "energy_above_hull_meV_per_atom": 0, "magnetic_order": "none"}, "notes_on_the_results": {"notes": ["Its symmetry allows a shear response alone, and no longitudinal one. Of e₁₄, +0.01 comes from the electrons with the atoms held, and +0.01 from the atoms' shifts.", "A plate's most nearly longitudinal thickness vibration has a coupling k² of under 0.1%, however the plate is cut. A shear thickness vibration's k² is under 0.1% in any cut.", "In a film that its substrate holds in the plane, the transverse coefficient e₃₁,f, which is the charge on its faces for a stretch in the plane, is up to 0.02 C/m² in size, with the film's normal along (x, y, z) = (0.37, 0.93, 0.05). The harvesting figure e₃₁,f²/ε is under 0.1 GPa.", "The largest shear coefficient of any cut is 0.3 pC/N in size, with the field along any direction normal to c, and the shear in the plane normal to the field. The crystal isn't polar, so an equal pressure on all sides gives no polarisation.", "No total e here reaches 0.1 C/m², and two programs' values can differ by 0.02 C/m², so e and the figures that follow from it are rough."]}, "run_times": {"this_property": ["r²SCAN DFPT Γ-point phonons, permittivity and Born charges with their ground state (28 atoms, 64 k-points, further k-points of its own for the field's response): 2.9 min on 16 vCPUs (Intel Xeon).", "r²SCAN single point with Berry-phase polarisation, 5 runs (28 atoms, 48 k-points): 31 to 45 s each on 4 vCPUs (Intel Xeon), summing to 3.2 min.", "Together these used 60 vCPU-minutes."]}}